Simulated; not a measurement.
{"formula": "Sc3AgN", "space_group": "I4/mcm", "property": "orbital make-up of the electronic states", "method": {"name": "r²SCAN, with Löwdin's projections of the states", "program": "our DFT code", "known_error": "In our tests on 61 crystals, our DFT code and VASP agreed within 0.05 eV on a centre and 1 point on a share nine times in ten, but another choice of orbitals often changes a share by 10 to 60% of itself, and typically moves a centre by 0.1 eV, or by 0.3 for an early metal's d and 0.7 for a metal's p."}, "notes": ["Our DFT code projects the states on free atoms' orbitals, made orthogonal by Löwdin's method, and our own script averages over energy, so counts and shares are approximate.", "A shell's centre is the mean energy of the middle 80% of its filled states, over all its element's atoms, and its marks are the means around their 10% and 90% points. Its count includes its share of the bonds, so a formally empty shell has one too.", "What a shell has below the lowest energy that is counted, as in the 2s bands of N, O and F, is left out, so its count can be short.", "Energies are from the Fermi level, and states are counted down to −12 eV. A shell may have gaps between its marks, so its centre is a mean and needn't be a level. Weight in a distant band can pull a mark far out, and the centre too.", "Densities of states are of both spins, and are converged to about 5%, except beside narrow peaks and in dips. Those at the Fermi level are averaged over about 0.1 eV, so beside a steep edge they take in its tail.", "The rest of the states lies in shells that aren't named, such as most elements' outer s, or in no orbital, as between the atoms. Most metals' empty p shells aren't projected on, so their neighbours' counts and shares take in part of that weight.", "The d shell of Sc is wide enough to take in part of the neighbours' states, so its weight in the filled states and at the Fermi level can be too high."], "values": {"filled_shells": {"Sc 3d": {"electrons_per_atom": 1.8, "centre_eV": -1.85, "lower_mark_eV": -5.0, "upper_mark_eV": -0.2}, "Ag 4d": {"electrons_per_atom": 9.7, "centre_eV": -5.08, "lower_mark_eV": -5.3, "upper_mark_eV": -4.7}, "N 2p": {"electrons_per_atom": 4.3, "centre_eV": -4.06, "lower_mark_eV": -5.3, "upper_mark_eV": -3.1}}, "states_at_the_fermi_level_per_eV_per_atom": 0.8, "mean_states_per_eV_per_atom_in_ranges_from_the_fermi_level": {"−1.5 to 0 eV": 0.61, "−0.3 to 0 eV": 0.96, "0 to 0.3 eV": 0.54, "0 to 1.5 eV": 0.62}, "shares_at_the_fermi_level_percent": {"Sc 3d": 80, "Ag 4d": 2, "N 2p": 1, "the rest": 17}, "states_at_the_fermi_level_per_eV_per_atom_of_its_element": {"Sc 3d": 1.07, "Ag 4d": 0.062, "N 2p": 0.046}}, "structure": {"cell": {"a": 6.201, "c": 8.92}, "sites": [["Sc", "4a", 0, 0, 0.25], ["Sc", "8h", 0.2033, 0.7033, 0], ["Ag", "4b", 0, 0.5, 0.25], ["N", "4c", 0, 0, 0]], "relaxed_in": "r²SCAN", "starting_structure": "a calculated one from the Open Quantum Materials Database"}, "ground_state": {"method": "r²SCAN", "program": "our DFT code", "energy_above_hull_meV_per_atom": 0, "magnetic_order": "none"}, "notes_on_the_results": {"notes": ["Within 1.5 eV of the Fermi level the density of states, per eV and atom and averaged over about 0.1 eV, is highest (1.11) at +1.25 eV. Within 1.5 eV of the Fermi level it is lowest (0.21) at the lower end of that range.", "The remaining notes are on the crystal's structure and ground state.", "The crystal's relaxation began in space group C2/c with 10 atoms in the primitive cell, and ended within 0.03 Å of the higher symmetry of space group I4/mcm."]}, "run_times": {"this_property": ["Our DFT code, r²SCAN single point with density of states (10 atoms, 448 k-points, 2,925-point k-mesh for the density of states): 48 s on 16 vCPUs (AMD EPYC)."]}}